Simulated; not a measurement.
{"what": "Modifying a surface, as before an etch: H replaced by Br, on Ge(100)-(2×1), with one H on each dimer atom", "coverage": "8 exchanges in the cell, which is 6.3 per nm², or 1 for each (1×1) cell of the unreconstructed face", "series": "The coverage changes, through 1, 2, 4, 6 and 8 in the cell.", "method": "Plane-wave PAW DFT in our DFT code, with a smooth cutoff centred on 570 eV, a Γ-centred 3×3 mesh, a dipole correction, and Gaussian smearing of 0.02 eV, extrapolated to zero. Slabs and gases were relaxed in r²SCAN+rVV10. RPBE, rev-vdW-DF2 and HSE06 are single points on the r²SCAN+rVV10 structures and lattice, and of those only rev-vdW-DF2 has dispersion. The cell keeps the untreated lattice, so a modified layer can be strained. Energies have no zero-point, thermal or spin–orbit terms, and none is a barrier. Each slab's energy had a search for lower electronic states, spin-polarised ones included (a lighter one in HSE06). Each gas is the lowest of a few shapes, in each functional's own lowest spin, which needn't be the measured ground state.", "starting_surface": "Ge₅₆H₂₄, over 128.0 Å². The slab was cut from the bulk crystal, with 7 atomic layers and an H-capped back. The lowest 2 layers and their H are held.", "search": "Basin hopping with short anneals, on the learned potentials PET-MAD-XS and PET-MAD-S (1.6), which have no spin, tried 10,352 structures, with the added atoms on the surface, in its bonds and beneath it. The lowest structures on like materials, from other starting surfaces, at a lower coverage (repeated at other sites) and with other added elements were also tried here, first on a learned potential. The surface's own atoms could move, but none was added or lost beyond the exchange, which fixes only the net composition. A structure didn't count if a molecule had come off (but for a hydride that hydrogen bonds hold), if two like added atoms had bonded, if one lay among the held atoms, or if it stood over 6 Å above the starting top. DFT calculated 16 of them and relaxed 2, with PET-MAD-S choosing the optimiser's steps. The lowest in this cell needn't be the real surface's form, nor one that it can reach.", "known_errors": "This kind's check against measurements passed for structures, and missed for energies and levels. In r²SCAN+rVV10, 25 bond lengths of adatoms on metals, Si and Ge were off by a mean 1.3% (0.03 Å), and the commonest site was right in all 30 layers, though for I on Ni(100) the lowest structure was a rebuilt one, and not the measured overlayer. It overbound H, O, Cl and I on metals by a mean 12% of the bond to the free atom (0.41 eV in 14 cases, against a mark of 8%), and by 28% in the four with a halogen. On those 14, rev-vdW-DF2 erred by 12% and RPBE by 5%. They take the lowest calculated coverage, which can be below the measured one. In r²SCAN+rVV10, eight changes of a work function, ionisation energy or electron affinity were off by a mean 38% (0.51 eV, against a mark of 25%), and 11 of 12 measured signs were right. The largest error was 87% (2.6 eV), for O on diamond, where the search found a rebuilt layer that the real surface needn't have. No binding energy was checked on a semiconductor. Against nine measured enthalpies of reactions among main-group gases, the bare electronic energies were off by a mean 2% (0.16 eV) in r²SCAN+rVV10, 8% in RPBE, 5% in rev-vdW-DF2 and 2% in HSE06. Against four of tungsten's fluorides, which also lack spin–orbit coupling, r²SCAN+rVV10 overbound by a mean 7% (0.9 eV). Removal energies haven't been checked against measurements, and aren't etch rates. They can jump by several eV between coverages, with how well the hole heals. Of about 1,600 whose remaining atoms another calculation also reached, a fifth were over 10% lower with the rest in its lowest known form. RPBE's removal energies can be far below the others'. In one test each on Si, TiN and HfO₂, relaxing the slabs in RPBE at its own volume raised them by 1, 5 and 19% (up to 0.65 eV), which closed under a fifth of that difference. A second search, twice as hard and from another seed, ended over 0.05 eV a cell above or below the first in 3 of 78 plain overlayers, and in 33 of 76 rebuilt layers. Those 33 differed by a median 3% of the mean reaction energy (0.04 eV), and four by over 10%. On the same structures and one k-point, VASP differed from our DFT code by a mean 0.7% in both 173 reaction energies (0.01 eV) and 100 removal energies (0.03 eV).", "lowest_structure_in_r²SCAN+rVV10": "The added atoms lie on the surface, and break none of its back bonds.", "reaction_energies_eV (negative is downhill)": [{"reaction": "H(surface) + HBr(g) → Br(surface) + H₂(g)", "mean_from_the_starting_surface": {"r²SCAN+rVV10": -0.81, "RPBE": -0.56, "rev-vdW-DF2": -0.82, "HSE06": -0.58}, "methods_on_its_sign": "they agree", "mean_from_6_to_8_in_the_cell": {"r²SCAN+rVV10": -0.73, "RPBE": -0.41, "rev-vdW-DF2": -0.74, "HSE06": -0.47}}, {"reaction": "H(surface) + 1/2 Br₂(g) → Br(surface) + 1/2 H₂(g)", "mean_from_the_starting_surface": {"r²SCAN+rVV10": -1.33, "RPBE": -1.04, "rev-vdW-DF2": -1.27, "HSE06": -1.12}, "methods_on_its_sign": "they agree"}], "taking_off_an_atom": {"about": "The energy to take one atom of the surface into the gas, alone or with ligands from within 5 Å. PET-MAD-S ranked up to 12 unlike atoms that have enough within that reach, mostly with only their own and the nearest others, and DFT relaxed what the easiest of those left behind. That had no further search, so each value is an upper bound on its reaction's energy in this cell. A lone atom was taken from a modified site. Bonds and moves are net changes, since a like atom can drop into the hole. Only these products were tried.", "from_this_surface": [{"leaves_as": "GeBr(g)", "its_unpaired_electrons_in_r²SCAN+rVV10": 1, "energy_eV": {"r²SCAN+rVV10": 4.8, "RPBE": 3.2, "rev-vdW-DF2": 3.96, "HSE06": 4.5}, "methods_on_the_sign": "they agree", "bonds_cut": {"Ge–Ge": 3}, "its_ligands": "It had 1 of its 1 ligand already.", "atoms_tried": 2, "largest_move_of_the_rest_Å": 1.47}, {"leaves_as": "GeBr₂(g)", "its_unpaired_electrons_in_r²SCAN+rVV10": 0, "energy_eV": {"r²SCAN+rVV10": 3.82, "RPBE": 1.63, "rev-vdW-DF2": 2.72, "HSE06": 3.22}, "methods_on_the_sign": "they agree", "bonds_cut": {"Ge–Ge": 3, "Ge–Br": 1}, "its_ligands": "It had 1 of its 2 ligands, and took 1 from other atoms.", "atoms_tried": 2, "largest_move_of_the_rest_Å": 0.43}, {"leaves_as": "GeBr₄(g)", "its_unpaired_electrons_in_r²SCAN+rVV10": 0, "energy_eV": {"r²SCAN+rVV10": 4.89, "RPBE": 2.46, "rev-vdW-DF2": 3.87, "HSE06": 4.03}, "methods_on_the_sign": "they agree", "bonds_cut": {"Ge–Ge": 3, "Ge–Br": 3}, "its_ligands": "It had 1 of its 4 ligands, and took 3 from other atoms.", "atoms_tried": 1, "largest_move_of_the_rest_Å": 0.56}], "from_the_starting_surface": [{"leaves_as": "GeH(g)", "its_unpaired_electrons_in_r²SCAN+rVV10": 1, "energy_eV": {"r²SCAN+rVV10": 5.78, "RPBE": 4.53, "rev-vdW-DF2": 5.07, "HSE06": 5.62}, "methods_on_the_sign": "they agree", "bonds_cut": {"Ge–Ge": 3}, "its_ligands": "It had 1 of its 1 ligand already.", "atoms_tried": 3, "largest_move_of_the_rest_Å": 1.47, "with_the_rest_in_its_lowest_known_form": {"about": "Another calculation reached a lower structure of the remaining atoms, by taking GeI off the surface with H replaced by I (1 in the cell). Getting there from this one may take several hops, which weren't calculated.", "energy_eV": {"r²SCAN+rVV10": 5.58, "RPBE": 4.3, "rev-vdW-DF2": 4.84, "HSE06": 5.41}}}]}, "the_modified_layer": {"about": "All in r²SCAN+rVV10, as means over each group. For the surface's own atoms, two numbers are the values before and after the modification. Bonds are judged by distance. A back bond joins two of the starting surface's atoms, other than H and terminal groups, and counts as broken once it's 25% longer or another atom has gone into it. ICOHP (more negative for a stronger covalent bond, and not a bond energy) and the bond order ICOBI come from our DFT code's own, still provisional projection, and compare only between bonds of the same elements. Bader's charges are left out where their basins are in doubt. Löwdin's depend on the projection, and show only trends.", "added_atoms": [{"atoms": "8 Br, bonded to 1 Ge", "height_over_those_Å": 2.17, "Bader_charge_e": -0.42, "Löwdin_charge_e": -0.13, "Br–Ge": {"length_Å": 2.302, "ICOHP_eV": -6.0, "ICOBI": 0.95}}], "lowest_and_highest_added_atom_over_the_starting_top_Å": [0.71, 0.72], "mean_distance_to_the_nearest_like_added_atom_Å": {"Br": 3.95}, "the_surface's_atoms": [{"atoms": "8 Ge, bonded to 1 Br of the added atoms", "rise_Å": -0.01, "Bader_charge_e": [0.31, 0.42], "change_of_Löwdin_charge_e": 0.14, "back_bonds_an_atom": {"before": 3.0, "kept": 3.0}, "kept_back_bonds": {"to": "Ge", "length_Å": [2.463, 2.471], "ICOHP_eV": [-5.08, -4.97], "ICOBI": [0.9, 0.834]}}], "broken_back_bonds_in_the_cell": 0}, "levels_eV": {"about": "The edges are the highest filled and lowest empty levels on the mesh, from the vacuum over the top face. The whole slab's are often states of its untreated back, so the upper half's take only levels with a third or more of their weight above about the starting slab's middle, and can jump by 1 eV or more as a level crosses that share. They are a thin slab's, which may be surface states, and aren't the bulk's ionisation energy or electron affinity.", "edges": {"r²SCAN+rVV10": {"before": {"whole_slab": [-4.92, -3.54], "upper_half": [-4.92, -3.54]}, "after": {"whole_slab": [-6.04, -4.77], "upper_half": [-6.04, -4.77]}}, "HSE06": {"before": {"whole_slab": [-5.09, -3.35], "upper_half": [-5.09, -3.35]}, "after": {"whole_slab": [-6.28, -4.58], "upper_half": [-6.28, -4.58]}}}, "rise_of_the_vacuum_level_over_the_held_atoms'_potential": {"r²SCAN+rVV10": 1.25, "RPBE": 1.13, "rev-vdW-DF2": 1.13, "HSE06": 1.31}}, "other_structures": {"others_that_r²SCAN+rVV10_relaxed_to_within_0.01_to_0.2_eV_a_cell": 0, "some_with_other_sites_or_bonds (which needn't be the next lowest)": [{"r²SCAN+rVV10_energy_above_this_one_eV_a_cell": 0.28, "added_atoms": "8 Br bonded to 1 Ge. Broken bonds of the surface's own: 2. New ones: 2."}]}, "structure": {"about": "Relaxed in r²SCAN+rVV10, in Cartesian Å, and without its 56 deepest atoms.", "cell": [[11.313, 0.0, 0.0], [0.0, 11.313, 0.0], [0.0, 0.0, 30.0]], "added": ["Br 11.30 0.02 13.42", "Br 5.64 5.68 13.42", "Br 8.47 8.51 13.42", "Br 2.81 2.85 13.42", "Br 8.51 2.81 13.42", "Br 5.68 11.30 13.42", "Br 0.02 5.64 13.42", "Br 2.85 8.47 13.42"], "others": ["Ge 0.52 10.79 11.25", "Ge 6.18 5.13 11.25", "Ge 9.01 7.96 11.25", "Ge 3.35 2.31 11.25", "Ge 5.13 0.52 11.25", "Ge 7.96 3.35 11.25", "Ge 10.79 6.18 11.25", "Ge 2.30 9.01 11.25", "Ge 9.96 9.84 10.00", "Ge 1.48 1.35 10.00", "Ge 4.31 4.18 10.00", "Ge 7.14 7.01 10.00", "Ge 4.18 9.97 10.00", "Ge 7.01 1.48 10.00", "Ge 9.83 4.31 10.00", "Ge 1.35 7.14 10.00"]}, "beyond_DFT": {"method": "The RPA is exact exchange and the random-phase approximation's correlation on PBEsol's orbitals, in our DFT code, as single points without spin on the r²SCAN+rVV10 structures, and rSE adds renormalised single excitations. The slabs have one shifted k-point, or 2×2 where that needed a large correction, and 10 Å or more of vacuum, and the response a cutoff of 200 eV, with our DFT code's own corrections for the mesh and that cutoff. A 2×2 mesh moved three such energies by at most 2%, and six with large corrections by 1 to 22% (about 0.02 eV at most). 400 eV moved three on Si(100) by about 1%. These values haven't been checked against measurements.", "k_mesh": "1×1", "reaction": "H(surface) + HBr(g) → Br(surface) + H₂(g)", "mean_from_the_starting_surface_eV": {"RPA": -0.8, "RPA+rSE": -0.88}}, "run_times": ["r²SCAN+rVV10 relaxation of the starting surface in our DFT code, with other functionals' single points (80 atoms): 1,788 s on 16 vCPUs (Intel Xeon).", "r²SCAN+rVV10 relaxations of a gas in our DFT code, with other functionals' single points, 7 runs (2 to 5 atoms): 29 to 864 s each on 8 vCPUs (AMD EPYC, Intel Xeon).", "relaxations with the treatment undone, on the learned potential PET-MAD-S (1.6): 46 s on 16 vCPUs (Intel Xeon).", "r²SCAN+rVV10 relaxations of the surfaces that products leave behind, in our DFT code, with other functionals' single points, 2 runs (75 to 78 atoms): 7,673 to 8,204 s each on 16 vCPUs (AMD EPYC, Intel Xeon).", "HSE06 single points in our DFT code, from r²SCAN+rVV10's states, 2 runs (80 atoms): 100 to 187 s each on one H100.", "a look for atoms to remove, on the learned potential PET-MAD-S (1.6), 2 runs: 35 to 40 s each on 16 vCPUs (Intel Xeon).", "basin hopping on the learned potentials PET-MAD-XS and PET-MAD-S (1.6), 2 runs (80 atoms): 1,128 to 1,488 s each on 16 vCPUs (AMD EPYC).", "r²SCAN+rVV10 relaxations of a coverage's candidates in our DFT code, with other functionals' single points (80 atoms): 2,386 s on 16 vCPUs (AMD EPYC).", "relaxations with a learned potential, and not DFT, 4 runs (80 atoms): 1 s each on one shared H100.", "the RPA on PBEsol's orbitals, in our DFT code, 3 runs (2 to 80 atoms): 11 to 52 s each on one H100.", "the RPA on PBEsol's orbitals, in our DFT code (2 atoms): 13 s on one H200."]}